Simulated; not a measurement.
{"formula": "Sc6NiRh2", "space_group": "Fmmm", "property": "magnetic moments under pressure", "method": {"name": "r²SCAN, from cells of slightly less and more volume with the shape and atoms relaxed, at 0 K", "program": "dft", "known_error": "In our tests of r²SCAN on three strongly magnetic metals, the net moment's fall with pressure was within 12% of the measured one in two of them, but three times too small in YFe₂, and in 29 crystals whose d ln m/d ln V was 1 or more, another meta-GGA found no magnetic order in half, and typically differed by a factor of two in the rest."}, "notes": ["The remaining notes are on the crystal's structure and ground state.", "r²SCAN can give a metal moments that are too large, or that the real one lacks, and can choose the wrong order."], "caution": "Some of these results are doubtful; see the notes after them.", "values": {"log_moment_slope_with_log_volume": null, "hydrostatic_bulk_modulus_GPa": 81.6}, "structure": {"cell": {"a": 4.597, "b": 10.877, "c": 13.808}, "sites": [["Sc", "8h", 0, 0.3577, 0], ["Sc", "16m", 0, 0.1425, 0.166], ["Ni", "4a", 0, 0, 0], ["Rh", "8i", 0, 0, 0.3336]], "relaxed_in": "r²SCAN", "starting_structure": "a calculated one from the Alexandria database"}, "ground_state": {"method": "r²SCAN", "program": "dft", "energy_above_hull_meV_per_atom": 67, "magnetic_order": "ferromagnetic"}, "notes_on_the_results": {"notes": ["With 2% less and more volume (steps of 0.02 in ln V), and the shape and atoms relaxed, in the same magnetic order, the pressure changes by +1.73 and −1.53 GPa, which is a bulk modulus of 81.6 GPa. Each 1% of volume changes a by 0.21%, b by 0.56% and c by 0.22%.", "The integral of the spin density's size, which is 0.49 μB per atom, changes by +0.87% when squeezed and by −1.63% when stretched. Those make no single slope, as where the spin state changes. The squeezed side alone gives a d ln m/d ln V of −0.44 and the stretched side −0.81, and neither counts as a result.", "Its elastic constants didn't settle whether the structure is mechanically stable, and these results are for it with its symmetry kept."]}, "run_times": {"this_property": ["r²SCAN relaxation in a fixed cell, 8 runs (9 atoms, 648 k-points, spin-polarised): from 50 s to 2.2 min (both of those: 3 steps) on 16 vCPUs (Intel Xeon), summing to 11 min."]}}